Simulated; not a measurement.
{"formula": "AcAlIrO6", "space_group": "P312", "property": "relaxed structure and formation energy", "method": {"name": "r²SCAN", "program": "dft", "known_error": "On oxides and halides in our tests, it missed measured formation enthalpies by 0.07 eV per atom and volumes by 1% on average."}, "notes": ["A learned potential took the relaxation's first steps, and DFT finished it. No distortion of lower symmetry was looked for, except any that an order of spins or orbitals brings, so the crystal may be unstable against one.", "The values with spin–orbit coupling rest on a further run, with no atom moved and the spins started along c. All the others leave it out.", "The hull is built from a list of measured and predicted phases of these elements, in the same method. Most of those were relaxed by a learned potential and then loosely by DFT, which in a few left the potential's cell as it was.", "In our tests the cohesive energies of 22 transition metals missed by 0.4 eV per atom on average, and a compound carries its elements' errors in proportion.", "The formation energy is relative to fcc Al, fcc Ac, fcc Ir and O₂ molecules.", "Our list of phases has no other structure of this formula, so none was compared.", "Actinium has no stable isotope, so this crystal is radioactive.", "Its gap is called direct or indirect in the zone of the magnetic cell, which is 4 times as large as the crystal's primitive cell and folds its bands.", "With spin–orbit coupling a gap in r²SCAN is usually too narrow, so it needn't be nearer the real one than the gap without.", "The magnetic orders were compared without spin–orbit coupling, which is strong on Ir, and can change which is lowest.", "r²SCAN can choose the wrong magnetic order, or give one to a crystal that really has none."], "caution": "Some of these results are doubtful; see the notes after them.", "values": {"formation_energy_eV_per_atom": -2.328, "energy_above_hull_meV_per_atom": 1, "cohesive_energy_eV_per_atom": 5.8, "band_gap_eV": 0.76, "gap_is_direct": false, "least_direct_gap_eV": 0.78, "density_g_per_cm3": 7.47, "volume_Å3_per_atom": 13.39, "magnetic_order": "antiferromagnetic", "net_moment_μB_per_formula_unit": 0.0, "formation_energy_with_spin_orbit_eV_per_atom": -2.336, "band_gap_with_spin_orbit_eV": 0.63, "dimensions_of_bonding": 3, "is_polar": false, "nearest_neighbours_Å": {"Al–O": 1.91, "Ir–O": 1.93, "Ac–O": 2.52}, "neighbours": {"Al": "6 O at 1.91 Å [AlO₆ octahedron, angles 81 to 97°]", "Ac": "6 O at 2.52 Å [AcO₆ octahedron, angles 83 to 98°]", "Ir": "6 O at 1.93 Å [IrO₆ octahedron, angles 79 to 97°]", "O": "1 Al at 1.91 Å, 1 Ir at 1.93 Å (Al–O–Ir 100°) and 1 Ac at 2.52 Å"}, "shortest_distances_of_other_pairs_Å": {"Al–Ir": 2.94, "Al–Ac": 3.98, "Ac–Ir": 3.98}, "lowest_mixture_of_other_formulas": [{"formula": "AlIrO4", "space_group": "I4_1md", "share_of_atoms": 0.444, "formation_energy_eV_per_atom": -1.879, "structure_is_from": "Alexandria"}, {"formula": "Ac2IrO6", "space_group": "P2_1/c", "share_of_atoms": 0.333, "formation_energy_eV_per_atom": -2.481, "structure_is_from": "Alexandria"}, {"formula": "AcAlO3", "space_group": "Pm-3m", "share_of_atoms": 0.185, "formation_energy_eV_per_atom": -3.597, "structure_is_from": "the Materials Project"}, {"formula": "O2", "space_group": "C2/m", "share_of_atoms": 0.037, "formation_energy_eV_per_atom": -0.028, "structure_is_from": "the Materials Project"}], "energy_above_that_mixture_meV_per_atom": 1}, "structure": {"cell": {"a": 5.084, "c": 5.384}, "sites": [["Al", "1a", 0, 0, 0], ["Ac", "1d", "1/3", "2/3", 0.5], ["Ir", "1e", "2/3", "1/3", 0], ["O", "6l", 0.3302, 0.0432, 0.8022]], "relaxed_in": "r²SCAN", "before_relaxation": {"source": "a calculated one from the Alexandria database", "space_group": "P312", "cell": {"a": 5.144, "c": 5.392}, "sites": [["Al", "1a", 0, 0, 0], ["Ac", "1d", "1/3", "2/3", 0.5], ["Ir", "1e", "2/3", "1/3", 0], ["O", "6l", 0.3289, 0.0414, 0.8003]]}}, "notes_on_the_results": {"notes": ["Through its 6 O, Al shares edges with 3 Ir, and corners with 6 Ac. Through its 6 O, Ac shares corners with 6 Al and 6 Ir. Through its 6 O, Ir shares edges with 3 Al, and corners with 6 Ac.", "The magnetic order is undecided, since the states that were compared may fill their orbitals differently.", "In its magnetic order, a distortion shifts atoms by up to 0.09 Å, which is averaged out in the structure that is given.", "Its band edges weren't searched for again with spin–orbit coupling, so its gap with that may be too wide.", "Without a U, the gap in r²SCAN of a compound with moments on an open d shell can be several times too narrow."]}, "run_times": {"relaxation_and_ground_state": ["The learned potential PET-MAD, first guess at the structure, which DFT may not use (9 atoms): 9 s on 4 vCPUs (Intel Xeon).", "r²SCAN single point, 10 runs: from 7 s (9 atoms, 5×5×5 k-mesh, light settings) to 53 s (9 atoms, 8×8×8 k-mesh, spin-polarised) on 4 vCPUs (Intel Xeon), summing to 5.2 min.", "r²SCAN single point, 6 runs (spin-polarised): from 8 s (18 atoms, 90 k-points, light settings) to 93 s (18 atoms, 256 k-points) on 16 vCPUs, summing to 3.9 min.", "r²SCAN relaxation, 3 runs (spin-polarised): from 55 s (9 atoms, 6×6×6 k-mesh, 6 steps) to 3.5 min (36 atoms, 45 k-points, 12 steps) on 16 vCPUs, summing to 5.4 min.", "r²SCAN single point with band energies, 4 runs (36 atoms, spin-polarised): from 38 s (32 k-points, bands at 14 k-points) to 4.7 min (128 k-points, bands at 101 k-points) on 16 vCPUs, summing to 10 min.", "r²SCAN+SOC single point with band energies (36 atoms, 32 k-points, bands at 14 k-points): 3.9 min on 16 vCPUs (AMD EPYC).", "Together these used 6.7 vCPU-hours."]}}